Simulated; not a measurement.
{"material": "amorphous Si₀.₉Al₀.₁O₁.₉₅ on Si", "family": "amorphous insulators on silicon, germanium and other cubic channels", "design": {"channel": "Si", "host": "Si", "guest": "Al", "share": 0.1, "nitrogen": 0}, "what": "one cell of amorphous Si₀.₉Al₀.₁O₁.₉₅", "formula": "Al4O78Si36", "method": "Quenched from the melt with the learned potential PET-MAD, which also gave the vibrations, and relaxed with its cell in r²SCAN (our DFT code). The gap with vibrations is from one snapshot, so its difference from the gap at rest is noisy. A gap is at Γ. It passes over one filled level for every 20 anions, and up to as many empty ones that are spread over fewer than ten atoms. The optical permittivity is from r²SCAN in VASP.", "check_against_measurements": {"summary": "This method failed its check, against internal photoemission from one group on 12 channels and photoemission from seven groups on silicon. Between channels, a change in the insulator's conduction edge over the channel's valence edge was 0.68 eV off (root mean square), where 0.5 was allowed and predicting no change gives 0.70. A change of insulator was 0.69 eV off for electrons, against 0.64, and 0.87 for holes, against 0.92. Without silica, both were about twice as far off as predicting no change. Against internal photoemission, the conduction edges of insulators other than silica lay 0.5 eV too low on silicon, on average, and 0.5 eV too high on germanium. Barriers for holes were 0.7 eV too high on average, and Al₂O₃'s and HfO₂'s on silicon 0.9 to 2.3 eV too high. Nine of the alloy channels weren't compared, SiGe among them. The channel's gap, which the barrier for electrons subtracts, is unchecked, as are the density, the permittivity and the bonds.", "properties": {}}, "caveats": ["By our own rule, a cell is partly crystallised if its cations' strongest Bragg peak is over half a perfect crystal's. Glassy ones have 0.15 to 0.4 of it, and some lie between.", "The hybrid's gaps of these glasses can miss those of real films by about 2 eV either way. Silica's is 9.9 eV against a measured 8.9 (Afanas'ev and Stesmans, 2000)."], "quench_ps": 13.8, "partly_crystallised": false, "density_g_cm3": 2.31, "optical_permittivity_zz": 2.184, "gap_ev": {"r2scan": 5.558, "hse06": 6.68, "dielectric_dependent_pbe0": 9.633, "dielectric_dependent_pbe0_with_vibrations": 9.448}, "cations": {"Al": {"anions_around": 4.0, "median_bond_angstrom": 1.737}, "Si": {"anions_around": 4.0, "median_bond_angstrom": 1.616}}, "largest_force_left_ev_angstrom": 0.039, "structure_from_learned_potential": {"lattice_angstrom": [[11.935, 0.0, 0.0], [0.0, 11.935, 0.0], [0.0, 0.0, 11.935]], "sites_fractional": [["O", 0.245, 0.529, 0.3254], ["Si", 0.8676, 0.3135, 0.6725], ["O", 0.4363, 0.1258, 0.1976], ["O", 0.8075, 0.9841, 0.0999], ["O", 0.4358, 0.0573, 0.4965], ["O", 0.2441, 0.3281, 0.0601], ["Si", 0.2643, 0.2777, 0.7524], ["Al", 0.6407, 0.922, 0.7369], ["O", 0.8241, 0.2018, 0.1127], ["O", 0.0759, 0.8665, 0.8053], ["O", 0.0072, 0.63, 0.5247], ["Si", 0.8996, 0.4929, 0.2724], ["Si", 0.7671, 0.6463, 0.883], ["O", 0.9741, 0.8802, 0.0059], ["Si", 0.0709, 0.6023, 0.6444], ["Si", 0.2244, 0.0946, 0.9185], ["Si", 0.63, 0.0847, 0.9124], ["Si", 0.3163, 0.075, 0.1566], ["Si", 0.781, 0.7864, 0.2861], ["O", 0.1477, 0.9252, 0.5996], ["O", 0.4772, 0.9801, 0.7146], ["O", 0.4354, 0.5711, 0.4147], ["Si", 0.1024, 0.3739, 0.5785], ["O", 0.87, 0.0388, 0.3818], ["Al", 0.4522, 0.4329, 0.8475], ["O", 0.3481, 0.3145, 0.2632], ["O", 0.6898, 0.7094, 0.2254], ["Si", 0.7735, 0.599, 0.462], ["Si", 0.9205, 0.9152, 0.1253], ["O", 0.8549, 0.5464, 0.9099], ["O", 0.829, 0.7353, 0.797], ["O", 0.8963, 0.3722, 0.218], ["O", 0.8463, 0.5759, 0.1791], ["O", 0.8285, 0.4992, 0.3918], ["Si", 0.9593, 0.7503, 0.4881], ["Si", 0.0126, 0.9481, 0.8935], ["O", 0.6332, 0.9538, 0.8788], ["O", 0.4113, 0.8438, 0.5651], ["O", 0.9876, 0.5755, 0.7458], ["O", 0.8908, 0.3768, 0.7885], ["Si", 0.521, 0.447, 0.1156], ["Si", 0.4032, 0.9309, 0.4616], ["O", 0.2901, 0.8408, 0.7485], ["O", 0.8853, 0.1811, 0.6942], ["O", 0.5518, 0.3763, 0.7502], ["O", 0.738, 0.018, 0.688], ["O", 0.3422, 0.707, 0.2584], ["O", 0.4645, 0.8888, 0.3518], ["O", 0.0228, 0.2637, 0.0571], ["Si", 0.7982, 0.7456, 0.664], ["O", 0.3045, 0.0988, 0.0241], ["O", 0.5633, 0.2164, 0.5917], ["O", 0.3615, 0.1917, 0.7081], ["O", 0.6952, 0.0922, 0.2539], ["O", 0.3031, 0.9439, 0.1791], ["O", 0.144, 0.7128, 0.6649], ["O", 0.1728, 0.2842, 0.6523], ["O", 0.1313, 0.3792, 0.448], ["Si", 0.7357, 0.0243, 0.3631], ["Si", 0.5319, 0.643, 0.7542], ["O", 0.0863, 0.0385, 0.4085], ["O", 0.2178, 0.1538, 0.2089], ["Si", 0.1617, 0.839, 0.7061], ["O", 0.8843, 0.809, 0.2033], ["O", 0.7426, 0.3411, 0.6278], ["Al", 0.3514, 0.8465, 0.2707], ["O", 0.968, 0.3535, 0.5877], ["O", 0.5473, 0.3281, 0.1809], ["O", 0.4848, 0.4229, 0.99], ["O", 0.1911, 0.2216, 0.8656], ["O", 0.7393, 0.1496, 0.8613], ["O", 0.9114, 0.0109, 0.8323], ["O", 0.107, 0.0349, 0.9378], ["O", 0.1332, 0.3587, 0.2392], ["O", 0.8452, 0.7166, 0.4007], ["Si", 0.7396, 0.0995, 0.1263], ["Si", 0.1356, 0.4531, 0.3343], ["Si", 0.9881, 0.0631, 0.3162], ["Si", 0.5366, 0.5557, 0.502], ["O", 0.0253, 0.5298, 0.309], ["O", 0.0058, 0.9825, 0.2069], ["Si", 0.2363, 0.2892, 0.1886], ["Si", 0.1381, 0.9273, 0.464], ["O", 0.44, 0.5757, 0.8191], ["Si", 0.9544, 0.4831, 0.842], ["O", 0.9846, 0.1874, 0.2688], ["Si", 0.4128, 0.8552, 0.6992], ["O", 0.5201, 0.224, 0.3755], ["O", 0.7364, 0.6866, 0.0098], ["O", 0.6386, 0.5184, 0.119], ["Si", 0.8186, 0.0888, 0.7674], ["Si", 0.3675, 0.5799, 0.2955], ["O", 0.6323, 0.1063, 0.0456], ["Si", 0.4192, 0.0916, 0.7781], ["O", 0.644, 0.6103, 0.4349], ["O", 0.6545, 0.6188, 0.8109], ["O", 0.7215, 0.89, 0.3447], ["O", 0.6828, 0.81, 0.6523], ["O", 0.4333, 0.5194, 0.1934], ["O", 0.3058, 0.0353, 0.8288], ["O", 0.1457, 0.4938, 0.6261], ["Si", 0.7266, 0.618, 0.1281], ["O", 0.525, 0.6216, 0.6194], ["O", 0.5028, 0.7798, 0.7649], ["O", 0.5128, 0.1373, 0.8624], ["Si", 0.4665, 0.2474, 0.2533], ["O", 0.6546, 0.0653, 0.4619], ["Si", 0.5437, 0.1431, 0.4803], ["Al", 0.1248, 0.329, 0.9768], ["O", 0.2676, 0.9111, 0.4151], ["O", 0.3185, 0.3848, 0.8056], ["O", 0.0523, 0.8254, 0.4269], ["Si", 0.9387, 0.2575, 0.1603], ["O", 0.9017, 0.8091, 0.5957], ["O", 0.5653, 0.4268, 0.5312], ["O", 0.7925, 0.624, 0.594], ["O", 0.0627, 0.4413, 0.9088], ["Si", 0.6042, 0.342, 0.6326]]}, "structure_after_r2scan": {"lattice_angstrom": [[11.757, 0.137, -0.062], [0.137, 12.252, 0.192], [-0.062, 0.192, 11.816]], "sites_fractional": [["O", 0.2421, 0.5325, 0.3082], ["Si", 0.8693, 0.3189, 0.6687], ["O", 0.4408, 0.1314, 0.2031], ["O", 0.815, 0.0013, 0.1001], ["O", 0.4336, 0.055, 0.4969], ["O", 0.2385, 0.3237, 0.0587], ["Si", 0.2663, 0.2688, 0.7532], ["Al", 0.6539, 0.9356, 0.732], ["O", 0.8086, 0.2154, 0.1163], ["O", 0.0801, 0.8666, 0.8127], ["O", 0.0111, 0.6366, 0.5232], ["Si", 0.8969, 0.4931, 0.2749], ["Si", 0.7649, 0.6418, 0.8818], ["O", 0.9765, 0.8833, 0.0112], ["Si", 0.0727, 0.6052, 0.6465], ["Si", 0.2303, 0.091, 0.9228], ["Si", 0.6361, 0.0846, 0.9083], ["Si", 0.3218, 0.0798, 0.1606], ["Si", 0.7744, 0.7901, 0.2826], ["O", 0.1421, 0.9186, 0.6009], ["O", 0.4831, 0.9708, 0.7185], ["O", 0.4283, 0.5688, 0.413], ["Si", 0.1063, 0.3837, 0.5795], ["O", 0.8666, 0.0321, 0.3819], ["Al", 0.4582, 0.4215, 0.8473], ["O", 0.3459, 0.3144, 0.2634], ["O", 0.6851, 0.7143, 0.2211], ["Si", 0.7715, 0.6023, 0.4611], ["Si", 0.9226, 0.9219, 0.1286], ["O", 0.8576, 0.5457, 0.9135], ["O", 0.8232, 0.7323, 0.7959], ["O", 0.8903, 0.375, 0.2237], ["O", 0.8442, 0.5798, 0.1815], ["O", 0.8307, 0.5035, 0.3972], ["Si", 0.9568, 0.7533, 0.485], ["Si", 0.0208, 0.9492, 0.8994], ["O", 0.648, 0.9578, 0.8763], ["O", 0.417, 0.8446, 0.5667], ["O", 0.982, 0.575, 0.7413], ["O", 0.8777, 0.3859, 0.7827], ["Si", 0.5229, 0.4485, 0.118], ["Si", 0.4043, 0.9317, 0.462], ["O", 0.293, 0.8416, 0.7492], ["O", 0.8964, 0.1909, 0.6976], ["O", 0.559, 0.3655, 0.7519], ["O", 0.7529, 0.0268, 0.6835], ["O", 0.3456, 0.7118, 0.2559], ["O", 0.4669, 0.8903, 0.3529], ["O", 0.0121, 0.2681, 0.058], ["Si", 0.7926, 0.7487, 0.6614], ["O", 0.3139, 0.1062, 0.0261], ["O", 0.5629, 0.2114, 0.5947], ["O", 0.3546, 0.1774, 0.7028], ["O", 0.6884, 0.0917, 0.2539], ["O", 0.3093, 0.9515, 0.1815], ["O", 0.1431, 0.7113, 0.6762], ["O", 0.1736, 0.29, 0.6536], ["O", 0.1427, 0.3892, 0.45], ["Si", 0.7305, 0.0203, 0.3635], ["Si", 0.5284, 0.6316, 0.7521], ["O", 0.0846, 0.0397, 0.4125], ["O", 0.2186, 0.1548, 0.2109], ["Si", 0.1619, 0.8353, 0.7108], ["O", 0.879, 0.8167, 0.2019], ["O", 0.7426, 0.3357, 0.6161], ["Al", 0.3543, 0.8476, 0.2709], ["O", 0.9701, 0.3644, 0.5863], ["O", 0.5497, 0.3321, 0.1883], ["O", 0.4908, 0.4212, 0.9917], ["O", 0.1892, 0.213, 0.8647], ["O", 0.7441, 0.1511, 0.8582], ["O", 0.9235, 0.0195, 0.8344], ["O", 0.1164, 0.0285, 0.9491], ["O", 0.1298, 0.3564, 0.2421], ["O", 0.8413, 0.7176, 0.3974], ["Si", 0.7357, 0.1075, 0.1269], ["Si", 0.1382, 0.454, 0.3291], ["Si", 0.9847, 0.0623, 0.3174], ["Si", 0.5327, 0.5509, 0.5004], ["O", 0.0243, 0.528, 0.3059], ["O", 0.0096, 0.9817, 0.2123], ["Si", 0.2329, 0.2872, 0.1897], ["Si", 0.1352, 0.9258, 0.4643], ["O", 0.4369, 0.5592, 0.8111], ["Si", 0.95, 0.4817, 0.8371], ["O", 0.9747, 0.1845, 0.2683], ["Si", 0.4189, 0.8487, 0.7021], ["O", 0.5205, 0.2245, 0.3807], ["O", 0.7306, 0.6844, 0.0062], ["O", 0.6385, 0.5209, 0.1244], ["Si", 0.8294, 0.0964, 0.7661], ["Si", 0.3658, 0.584, 0.289], ["O", 0.6292, 0.1073, 0.0413], ["Si", 0.42, 0.0812, 0.7759], ["O", 0.64, 0.6036, 0.4305], ["O", 0.6544, 0.6072, 0.809], ["O", 0.7153, 0.8903, 0.3426], ["O", 0.6794, 0.8224, 0.651], ["O", 0.4317, 0.5221, 0.1891], ["O", 0.3113, 0.027, 0.8367], ["O", 0.1494, 0.4982, 0.6291], ["Si", 0.722, 0.621, 0.1288], ["O", 0.5253, 0.6178, 0.6154], ["O", 0.4987, 0.7623, 0.7692], ["O", 0.5163, 0.1321, 0.8524], ["Si", 0.4676, 0.2499, 0.2563], ["O", 0.652, 0.0589, 0.4656], ["Si", 0.5419, 0.1396, 0.4843], ["Al", 0.1188, 0.3212, 0.9736], ["O", 0.2667, 0.9097, 0.4161], ["O", 0.3278, 0.3649, 0.8095], ["O", 0.0483, 0.8299, 0.4236], ["Si", 0.9276, 0.2631, 0.1627], ["O", 0.8975, 0.8086, 0.5922], ["O", 0.5561, 0.4231, 0.5318], ["O", 0.786, 0.6319, 0.5927], ["O", 0.0628, 0.4312, 0.8962], ["Si", 0.6034, 0.335, 0.6302]]}, "run_times": ["r²SCAN and HSE06 on the channel's crystal in our DFT code (8 atoms): 26 s on 16 vCPUs (Intel Xeon).", "melt, quench and vibrations of the glass with PET-MAD, 6 runs (118 atoms): 2,426 to 2,746 s each on 4 vCPUs (AMD EPYC).", "r²SCAN relaxation of the glass in our DFT code, 6 runs (118 atoms): 82 to 181 s each on 16 vCPUs (AMD EPYC, Intel Xeon).", "levels of the glass in our DFT code, once with HSE06 and twice with dielectric-dependent PBE0, 6 runs (118 atoms): 219 to 574 s each on 16 vCPUs (AMD EPYC, Intel Xeon).", "melt and quench of the insulator on the channel with PET-MAD, 10 runs (231 atoms): 1,100 to 1,548 s each on 16 vCPUs (AMD EPYC).", "r²SCAN relaxation of the stack in our DFT code, 10 runs (231 atoms): 100 to 411 s each on 16 vCPUs (AMD EPYC, Intel Xeon)."]}